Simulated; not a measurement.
{"film": "amorphous In–Ga oxide (In:Ga = 3:1)", "defect": "an oxygen vacancy", "method": "Plane-wave PAW DFT in VASP 6.6.1, with the potentials In_d, Ga_d_GW, Zn, O and H, at 450 eV, in a periodic amorphous cell of about 72 metal atoms, made self-consistent at the one k-point (¼, ¼, ¼). Each run begins with a rough one in PBEsol, which in a charged cell gives a BRMIX warning, as it starts from neutral atoms. Every run is a single point at a structure that r²SCAN relaxed in our DFT code, in a cell that a learned potential had quenched. A defect's structure is a minimum from a search about one site. It needn't be the lowest there, nor its charge the stable one. The cell has one defect for about 100 O, and a uniform background cancels any charge. Its O are matched to the perfect film's by the least movement, which also names any vacant site, and a distance from the defect is from the nearest of that site and its H. r²SCAN and LAK are meta-GGAs, and HSE06 is a screened hybrid. A quadrupole coupling, as NMR sees it, is C_Q = eQV_zz/h, where V_zz is the largest principal value in size of the electric field gradient at the nucleus, with the atoms at rest and no spin. η is that tensor's asymmetry, from 0 to 1, and near 1 the sign of C_Q means little. Q is 2.85783 for ²H, −25.58 for ¹⁷O, 772 for ¹¹⁵In, 107 for ⁷¹Ga and 122 for ⁶⁷Zn, in mb (Pyykkö, Mol. Phys. 116, 1328, 2018), the last good to 8%. The cores are frozen, so their polarisation is left out. The atoms described are any H, any hydroxyl's O, the nearest metal to any H on metal and, where electrons are trapped, the nearby metal or pair of metals whose spheres gain most s electrons in r²SCAN. Beside an H, those must also match the metals that hold the electrons in our DFT code. If that leaves no O or no metal, the most changed one is added, which is that within 4 Å whose 1s level the defect moves most, up or down. In, Ga and Zn count as bonded to O within 2.65, 2.35 and 2.5 Å, and to H within 2.45, 2.2 and 2.25, and H to O within 1.3.", "film's_making": "The film is modelled by 8 cubic, periodic and stoichiometric cells of 180 atoms, with no surface and no hydrogen of their own. A learned potential cooled each from a melt, at 10 K/ps from 1,900 to 700 K, at no pressure. r²SCAN relaxed the cells to zero pressure, though a cube keeps a shear stress of about 1 GPa, and aged them: it put a vacancy (neutral, and +2) or a proton at each O, or a hydride beside each metal atom, relaxed, undid that and relaxed again, and kept any form that was over 0.04 eV lower with no O–O or metal–metal bond. A wider search can still find lower ones. A sputtered or ALD film isn't made so, and its structure may differ.", "known_errors": "Against PySCF's r²SCAN with all electrons in 11 small molecules, the gradients at In, Ga and Zn were on average 10 to 12% too small with the usual potentials, and 2 to 4% with semicore ones, which free the next s and p shells. With either they were about 4% too small at O, and 3% too large at H. In four cells of amorphous InGaZnO₄, semicore potentials raised In's by 10%, Ga's by 9% and Zn's by 4%. No value here is corrected for that. In five defects' cells with the usual potentials, a cutoff of 600 eV or four k-points moved an element's in r²SCAN by under 1% on average. No larger cell was tried, and no second code has repeated a film.", "lab_check": "Against seven measured couplings of Zn, Ga and O in crystalline oxides and hydroxides, r²SCAN's median miss was 20%, which misses our bar of 15%, LAK's 20% and HSE06's 18%. r²SCAN's were 20 to 26% too small at three Ga, 43% at the one Zn, and up to 17% too large at three O. With semicore potentials, which we tried afterwards, its median miss was 18%. We found none at In or H, or in a film.", "series": "Quadrupole couplings: oxygen vacancies in amorphous In–Ga oxide (In:Ga = 3:1)", "cell": {"name": "cell 8, site 134", "atoms_with_no_defect": "In54 Ga18 O108", "side_Å": 13.25, "film's_density_g/cm³": 6.51}, "charge": "0", "metals_about_the_vacant_site_in_the_perfect_film": "In2Ga", "atoms_within_4_Å_of_the_defect_or_described_below,_by_their_numbers_in_this_cell,_xyz_in_Å": "the vacant site: 0.00 0.00 0.00; In 3: -0.62 -1.46 0.21; Ga 69: 0.56 0.20 -1.53; In 13: -1.62 1.58 0.36; O 102: -0.71 0.99 2.09; O 81: 0.13 -1.78 2.18; O 152: 2.26 -0.48 -1.82; O 111: -2.42 1.01 -1.43; O 72: 0.27 1.79 -2.39; O 143: 0.79 -2.89 -0.75; O 92: -1.67 -2.12 -1.55; O 151: -2.51 -1.25 1.37; In 52: 1.77 -0.54 2.62; O 123: -0.02 -0.84 -3.15; O 119: 0.90 3.14 0.94; O 148: 3.13 -0.79 1.12; Ga 58: 0.42 2.40 2.56; In 38: 2.98 -2.11 -0.45; Ga 70: -0.02 -2.71 -2.50; In 51: -1.59 -0.85 3.29; O 154: 1.88 1.41 3.13", "nuclei": [{"nucleus": "¹⁷O of atom 102", "is": "the most changed O within 4 Å", "neighbours_(and_how_many_O_each_metal_has)": "Ga at 1.86 Å (4 O), In at 2.05 Å (4 O), In at 2.37 Å (6 O)", "from_the_defect_Å": 2.42, "in_the_perfect_film": "Ga at 1.84 Å (4 O), In at 2.09 Å (5 O), In at 2.30 Å (6 O)", "moved_from_there_Å": 0.4, "in_the_perfect_film_in_r²SCAN": {"C_Q_MHz": 5.11, "η": 0.26}, "C_Q_MHz": {"r²SCAN": 5.27, "LAK": 4.91, "HSE06": 5.55}, "η": {"r²SCAN": 0.33, "LAK": 0.32, "HSE06": 0.33}}, {"nucleus": "¹¹⁵In of atom 3", "is": "a metal with a share of the trapped electrons", "neighbours": "O at 2.13, 2.16, 2.22 and 2.23 Å; nearest metal Ga at 2.68 Å", "from_the_defect_Å": 1.6, "in_the_perfect_film": "O at 2.10, 2.12, 2.15, 2.17, 2.25 and 2.36 Å; nearest metal Ga at 2.93 Å", "moved_from_there_Å": 0.55, "s_electrons_gained_in_r²SCAN": 0.1, "in_the_perfect_film_in_r²SCAN": {"C_Q_MHz": -190, "η": 0.57}, "C_Q_MHz": {"r²SCAN": -151, "LAK": -149, "HSE06": -156}, "η": {"r²SCAN": 0.68, "LAK": 0.74, "HSE06": 0.71}}, {"nucleus": "⁷¹Ga of atom 69", "is": "a metal with a share of the trapped electrons", "neighbours": "O at 1.84, 1.85 and 2.01 Å; nearest metal In at 2.68 Å", "from_the_defect_Å": 1.64, "in_the_perfect_film": "O at 1.81, 1.82, 1.82 and 1.96 Å; nearest metal In at 3.05 Å", "moved_from_there_Å": 0.18, "s_electrons_gained_in_r²SCAN": 0.08, "in_the_perfect_film_in_r²SCAN": {"C_Q_MHz": 27.8, "η": 0.09}, "C_Q_MHz": {"r²SCAN": 28.3, "LAK": 29.5, "HSE06": 29.3}, "η": {"r²SCAN": 0.28, "LAK": 0.32, "HSE06": 0.27}}], "other_atoms_within_4_Å": {"columns": "the atom (and its neighbours), its distance from the defect in Å, C_Q in MHz in the perfect film in r²SCAN, the same here in r²SCAN, LAK and HSE06, and η here in r²SCAN", "rows": ["In 13 (4 O, was 5 O) 2.29 388 -364 -361 -389 0.63", "O 81 (In4) 2.82 -1.62 -1.25 -1.18 -1.35 0.70", "O 152 (In3Ga) 2.94 2.96 2.70 2.54 2.78 0.48", "O 111 (In3) 2.99 4.75 5.07 4.72 5.34 0.06", "O 72 (In2Ga) 3.00 4.72 4.93 4.63 5.13 0.50", "O 143 (In3Ga) 3.09 -1.57 -1.42 -1.35 -1.51 0.97", "O 92 (In3Ga) 3.11 2.81 3.10 2.95 3.16 0.30", "O 151 (In2Ga) 3.12 -3.02 3.28 3.04 3.43 0.78", "In 52 (4 O) 3.21 222 -209 -206 -222 0.73", "O 123 (In2Ga2) 3.26 2.73 2.83 2.73 2.83 0.78", "O 119 (In2Ga) 3.40 4.02 4.14 3.80 4.38 0.29", "O 148 (In3) 3.42 6.38 6.16 5.66 6.44 0.14", "Ga 58 (4 O) 3.53 9.9 10.5 10.6 10.8 0.94", "In 38 (6 O) 3.68 -372 -362 -360 -380 0.44", "Ga 70 (5 O) 3.69 14.1 12.1 12.1 12.5 0.87", "In 51 (6 O) 3.76 -131 -141 -138 -147 0.65", "O 154 (In2Ga) 3.91 5.75 5.79 5.36 6.07 0.38"]}, "run_times": ["r²SCAN ground state, with core levels and field gradients, in VASP, 2 runs (179 to 180 atoms): 496 to 665 s each on 16 vCPUs (AMD EPYC).", "LAK ground state, with core levels and field gradients, in VASP (179 atoms): 799 s on 16 vCPUs (Intel Xeon).", "HSE06 ground state, with core levels and field gradients, in VASP (179 atoms): 3,933 s on 16 vCPUs (AMD EPYC)."]}